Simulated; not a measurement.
{"formula": "Cu2P2O7", "space_group": "C2/m", "property": "orbital make-up of the electronic states", "method": {"name": "r²SCAN, with Löwdin's projections of the states", "program": "our DFT code", "known_error": "In our tests on 61 crystals, our DFT code and VASP agreed within 0.05 eV on a centre and 1 point on a share nine times in ten, but another choice of orbitals often changes a share by 10 to 60% of itself, and typically moves a centre by 0.1 eV, or by 0.3 for an early metal's d and 0.7 for a metal's p."}, "notes": ["Our DFT code projects the states on free atoms' orbitals, made orthogonal by Löwdin's method, and our own script averages over energy, so counts and shares are approximate.", "A shell's centre is the mean energy of the middle 80% of its filled states, over all its element's atoms, and its marks are the means around their 10% and 90% points. Its count includes its share of the bonds, so a formally empty shell has one too.", "Energies are from the valence-band top, and states are counted down to −12 eV. A shell may have gaps between its marks, so its centre is a mean and needn't be a level. Weight in a distant band can pull a mark far out, and the centre too.", "The shares of the highest filled and the lowest empty state are means over any states that are degenerate with them. Those within 0.3 eV can differ, since a flatter band nearby can outweigh that state.", "The rest of the states lies in shells that aren't named, such as most elements' outer s, or in no orbital, as between the atoms. Most metals' empty p shells aren't projected on, so their neighbours' counts and shares take in part of that weight.", "The remaining notes are on the crystal's structure and ground state.", "r²SCAN can choose the wrong magnetic order, or give one to a crystal that really has none."], "caution": "Some of these results are doubtful; see the notes after them.", "values": {"filled_shells": {"Cu 3d": {"electrons_per_atom": 9.2, "centre_eV": -1.78, "lower_mark_eV": -4.5, "upper_mark_eV": -0.5}, "P 3p": {"electrons_per_atom": 1.1, "centre_eV": -6.36, "lower_mark_eV": -10.6, "upper_mark_eV": -2.6}, "O 2p": {"electrons_per_atom": 5.1, "centre_eV": -3.9, "lower_mark_eV": -7.8, "upper_mark_eV": -1.0}}, "shares_within_0.3_eV_of_the_valence_band_top_percent": {"Cu 3d": 59, "O 2p": 37, "P 3p": 1, "the rest": 4}, "shares_within_0.3_eV_of_the_conduction_band_bottom_percent": {"Cu 3d": 68, "O 2p": 26, "P 3p": 1, "the rest": 5}, "shares_of_the_highest_filled_state_percent": {"Cu 3d": 57, "O 2p": 40, "P 3p": 1, "the rest": 3}, "shares_of_the_lowest_empty_state_percent": {"Cu 3d": 70, "O 2p": 22, "P 3p": 2, "the rest": 6}}, "structure": {"cell": {"a": 6.945, "b": 8.122, "c": 4.576, "beta": 110.07}, "sites": [["Cu", "4g", 0, 0.3118, 0], ["P", "4i", 0.199, 0, 0.4086], ["O", "2c", 0, 0, 0.5], ["O", "4i", 0.3786, 0, 0.7223], ["O", "8j", 0.2019, 0.155, 0.2274]], "relaxed_in": "r²SCAN", "starting_structure": "a calculated one from the Materials Project"}, "ground_state": {"method": "r²SCAN", "program": "our DFT code", "energy_above_hull_meV_per_atom": 0, "magnetic_order": "antiferromagnetic"}, "notes_on_the_results": {"notes": ["What a shell has below the lowest energy that is counted, as in the 2s bands of N, O and F, is left out, so its count can be short. That limit may run through a band here, so the marks and centres of P 3p may depend on it.", "The remaining notes are on the crystal's structure and ground state.", "Without a U, the gap in r²SCAN of a compound with moments on an open d shell can be several times too narrow."]}, "run_times": {"this_property": ["Our DFT code, r²SCAN single point with density of states (22 atoms, 72 k-points, 819-point k-mesh for the density of states, spin-polarised): 60 s on 16 vCPUs (AMD EPYC)."]}}